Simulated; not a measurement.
{"material": "amorphous Si₅₁Sr₃₀Al₁₉ oxynitride with 19% N", "nominal_atomic_percent": {"Al": 7.71, "N": 11.29, "O": 48.15, "Si": 20.68, "Sr": 12.17}, "how_its_cells_were_made": "The learned potential PET-MAD-S 1.6 cooled 6 melts of about 100 atoms (starting temperature 3800 to 4300 K) at 84 to 94 K/ps, with its pressure corrected to DFT's, to 45% of their starting temperature, and then to 300 K in a few ps. VASP, in r²SCAN+rVV10 without spin, then relaxed each glass's atoms and volume at 0 K. Springs kept the hot anions from pairing. So fast a quench leaves more disorder than a real glass has, and the composition may really crystallise or unmix.", "cell": "Number 2 of 6. One cell's values scatter about the glass's.", "atoms_in_the_cell": {"Al": 8, "N": 12, "O": 48, "Si": 21, "Sr": 12}, "structure": {"method": "A learned potential's quench, last relaxed in r²SCAN+rVV10 by our DFT code.", "cubic_cell_side_angstrom": 11.097, "positions_angstrom": {"Al": [[4.01, 9.88, 1.5], [1.91, 3.51, 6.38], [6.21, 1.7, 9.04], [9.02, 4.02, 7.42], [11.08, 5.22, 6.06], [3.01, 3.29, 9.17], [10.9, 10.36, 8.12], [3.83, 1.13, 7.16]], "N": [[0.08, 10.58, 6.33], [9.66, 6.82, 3.83], [9.8, 8.82, 8.54], [7.34, 9.15, 10.28], [8.87, 6.7, 9.55], [10.27, 0.77, 8.93], [3.68, 10.92, 8.43], [1.73, 10.64, 4.0], [3.39, 1.8, 3.08], [7.0, 7.57, 8.08], [7.88, 0.07, 1.46], [0.99, 7.24, 2.32]], "O": [[7.69, 9.99, 4.06], [9.27, 4.86, 5.84], [10.83, 2.9, 0.95], [3.53, 7.25, 3.67], [8.68, 2.37, 7.24], [0.49, 6.55, 9.36], [7.55, 6.96, 5.47], [3.34, 8.13, 8.59], [1.58, 4.06, 9.76], [4.33, 4.25, 3.04], [0.94, 5.9, 4.79], [3.09, 3.72, 5.13], [3.31, 10.62, 0.09], [1.3, 9.79, 8.92], [3.11, 1.89, 10.15], [5.02, 4.14, 0.59], [0.27, 3.41, 5.94], [7.66, 0.84, 9.13], [10.5, 6.7, 7.02], [5.44, 1.84, 7.45], [6.69, 3.14, 9.94], [5.25, 6.17, 6.43], [8.15, 8.73, 1.82], [5.73, 8.77, 5.91], [10.09, 10.31, 3.24], [0.73, 10.64, 1.28], [7.7, 3.45, 1.71], [0.19, 1.46, 3.11], [7.52, 4.8, 7.85], [9.81, 3.47, 3.35], [4.31, 10.47, 3.14], [4.43, 4.26, 9.1], [1.47, 3.74, 2.93], [5.67, 9.45, 1.14], [0.6, 8.38, 4.85], [7.4, 2.34, 4.17], [5.4, 0.86, 10.37], [3.84, 0.6, 5.49], [1.56, 5.07, 7.35], [6.39, 5.75, 10.06], [2.48, 9.36, 6.46], [5.88, 6.28, 1.89], [7.65, 4.93, 3.86], [3.18, 8.38, 1.28], [3.25, 5.91, 1.36], [8.48, 10.99, 6.83], [2.75, 2.52, 7.56], [10.36, 4.39, 8.47]], "Si": [[5.62, 4.3, 10.18], [2.72, 9.52, 8.12], [0.72, 5.0, 8.81], [0.48, 10.96, 2.82], [3.88, 0.45, 10.01], [1.22, 9.79, 5.44], [2.66, 7.17, 2.31], [0.07, 2.98, 2.5], [8.61, 5.94, 4.75], [3.26, 0.39, 3.95], [0.26, 7.06, 3.82], [8.14, 3.44, 3.25], [4.67, 5.24, 1.78], [8.52, 10.16, 2.7], [6.28, 7.4, 6.53], [8.85, 0.91, 8.05], [2.98, 3.35, 3.51], [7.46, 6.08, 8.82], [10.25, 7.16, 8.55], [8.23, 8.41, 9.15], [7.25, 9.74, 0.71]], "Sr": [[8.32, 6.21, 1.43], [0.87, 1.26, 10.66], [6.39, 0.02, 5.67], [10.01, 1.47, 5.3], [9.35, 8.91, 5.71], [5.69, 1.85, 1.83], [5.81, 8.21, 3.5], [8.74, 1.96, 11.08], [5.03, 7.94, 10.23], [1.04, 8.56, 0.06], [2.97, 6.95, 6.02], [5.75, 3.93, 5.79]]}}, "density": {"method": "The volume that VASP's r²SCAN+rVV10 gave after the learned potential's quench.", "known_error": "It was 4% from the measured density (root mean square) in 45 oxide glasses and dense films.", "g_per_cm3": 3.39}, "thermal_conductivity": {"method": "Calculated by the harmonic theory of Allen and Feldman, in r²SCAN+rVV10 without spin, by our plane-wave PAW DFT code. That relaxed the cell's atoms again at its volume, to 0.003 eV/Å, and found its force constants by perturbation theory, at 500 eV and Γ. They were interpolated to 4×4×4 wavevectors, with the long-ranged forces of the Born charges. A mode's diffusivity sums its couplings to the others by the heat flux, and we gave that sum's delta function a Gaussian's standard deviation of 1.3 meV, which is four spacings of the lower half of the modes. The modes have Bose–Einstein statistics, and the structure is frozen at every temperature. Anharmonicity, the long free paths of sound waves, any electrons' heat and a film's interfaces are left out.", "known_error": "It usually reads low, and it failed its check on films. For about 55 bulk oxide glasses at room temperature, it gave a median 0.8 of the measured value, and 0.65 to 1.1 for eight in ten. About a quarter of those were measured as diffusivities, which we multiplied by our own heat capacities. For 19 oxide and nitride films the median was 0.8 too, but that range was 0.5 to 1.6, and it predicted the changes between one laboratory's films no better than assuming none. In–Zn and In–Ga–Zn oxides read 0.45 to 0.75, and no oxide of Hf or Zr could be checked. Other temperatures are nearly unchecked, and the cold values can be much lower still, as Si₃N₄'s was at 100 K.", "at_300_k_w_per_m_k": 0.765, "along_x_y_and_z_at_300_k_w_per_m_k": [0.822, 0.762, 0.71], "by_temperature_w_per_m_k": {"100 K": 0.387, "150 K": 0.534, "200 K": 0.636, "250 K": 0.71, "300 K": 0.765, "400 K": 0.839, "500 K": 0.884, "600 K": 0.912}}, "dielectric_response": {"method": "Perturbation theory in r²SCAN+rVV10 by our DFT code, on a shifted 2×2×2 mesh, with the ions' part from the harmonic modes at Γ. One soft mode can dominate that part in a cell.", "known_error": "These weren't themselves checked against measurements. In 356 oxide cells both constants were a median 2% above those of a method in VASP, whose static constant erred by about 25% against measured oxides. That one was 1.6 to 1.8 times too high for five of nine films with much La or Zr, and only 0.4 to 0.6 of the four highest measured constants, those of Nb₂O₅, SrTa₂O₆, LaLuO₃ and a bismuth borate.", "electronic_dielectric_constant": 2.91, "static_dielectric_constant": 9.08, "mean_born_charges_e": {"Al": 2.67, "N": -2.14, "O": -1.85, "Si": 3.03, "Sr": 2.47}}, "run_times": ["r²SCAN+rVV10 relaxation, perturbation theory with a field and Allen–Feldman sums in our DFT code (101 atoms): 452 s on 16 vCPUs (AMD EPYC)."]}